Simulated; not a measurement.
{"step": "H2O* → OH* + H*", "covered_by": "(MeCp)*, 3 in the cell, or 1.9 a nm²", "abbreviations": {"MeCp": "methylcyclopentadienyl, C6H7"}, "face": "Ru(0001)", "about": "Part of a network of reactions for the thermal atomic layer deposition of Ru on itself. The slab was cut from the crystal at rev-vdW-DF2's lattice (a = 2.711, c = 4.276 Å), and is 6.4 Å thick, with its lowest 50% of atoms held. In rev-vdW-DF2's tests of this slab with Cl, CO and an adatom, a finer k-mesh than the energies' moved an energy of adsorption by up to 0.01 eV (0.5%), a wider cell (where the site was the same) by 0.01 eV (0.6%), and more held layers by 0.07 eV (3.3%), where the percentages are of those energies' mean size.", "method": "Plane-wave PAW DFT in our DFT code. rev-vdW-DF2 made the structures and vibrations, from starts that learned potentials proposed, and r²SCAN+rVV10, optB88-vdW and RPBE are single points on those structures. optB88-vdW is close kin to rev-vdW-DF2, so their agreement shows little. RPBE has no dispersion, so it binds large fragments too weakly, to the slab and to each other. A star marks what is adsorbed. Energies are electronic, with no zero-point energy unless they say so. PET-MAD ran with D3 dispersion. The slab is Ru100, with its lowest 50 atoms held, in a cell of 1.59 nm² by 22.5 Å, with a dipole correction. Its k-mesh is 2×2 shifted for structures and 3×3 shifted for energies, which are extrapolated from a Gaussian smearing of 0.2 eV. Each energy had a search for lower electronic states. rev-vdW-DF2's also tested for a magnet, and the other methods have spin only where it found one. In a bond or a structure the slab's atoms are marked (s) and the layer's (l), and z is from the slab's highest atom under the layer alone. Atoms count as bonded within 1.22 times the sum of their covalent radii plus 0.1 Å, and hollows of different stacking aren't told apart. Wavenumbers are with the slab held still, so by the reduced mass the stretch of a bond to one of its atoms is too low, by up to about half where that atom is much the lighter. The layer is held still too, so the stretch of a heavy atom's bond to one of its light atoms can be several times too low. The layer's copies are spectators, and whatever the equation names is added to them. Every structure has that same count, which stay whole on the slab but are arranged anew, and its energy is taken against the layer alone, as its own search arranged it, which needn't be the lowest way. What is added can squeeze the spectators into the rest of a small cell, which can cost more than on a wide face at this coverage. Only a metal atom that is added, bare or in a complex, may bond to spectators, and not if one of its ligands is their like. Any other bond to one counts as another species, and so as another step. Whether such a layer would form, or last at a process's temperature, isn't tested here. Each reactant and product is at its lowest found, in a cell of its own with the whole layer.", "the_layer_alone_in_rev-vdW-DF2": {"copies_by_their_bonds": {"C to 1 Ru (×5)": 2, "C to 1 Ru (×4); C to 2 Ru": 1}}, "search": "The learned potential PET-MAD began 18 scans and 40 guesses with the bonds half made, tried tops in 64 further arrangements of the spectators, and refined the lowest. DFT tried 3 of its lowest paths, and a lower one may exist. Moves between sites, of the spectators too, are taken to be faster than the step.", "known_errors": ["Against 15 barriers of small molecules on Ru, Rh, Ir and NiAl, derived from measurements (three are those of functionals that match molecular beams, one of them RPBE), the mean absolute error was 0.41 eV (46% of the mean size) in rev-vdW-DF2, 0.50 (55%) in r²SCAN+rVV10, 0.35 (39%) in optB88-vdW and 0.16 (18%) in RPBE. On average rev-vdW-DF2 put the 7 from the gas 0.56 eV (77%) too low, the 5 splittings on the surface 0.29 eV (31%) too low and the 3 recombinations 0.28 eV (22%) too high. In rev-vdW-DF2, 29 differences between them of over 0.2 eV (0.87 on average) were 58% off, and 86% had the right sign. So rev-vdW-DF2 missed our pass mark (0.2 eV and 25%, with differences under 50% off and 85% right in sign). RPBE met it. Trends between faces are barely tested. No measured case had a halogen, a precursor or a large ligand, or was on Mo or a silicide.", "That check is of clean faces. Among spectators only two values were checked, water's binding among O on Ru and CO's barrier to burning among O on Rh (with 0.44 of a layer, against the measured 0.5), and the mean absolute error was 0.18 eV (20% of the mean size) in rev-vdW-DF2, 0.33 (37%) in r²SCAN+rVV10, 0.18 (21%) in optB88-vdW and 0.27 (30%) in RPBE. These are too few for a pass.", "A lower arrangement may exist. A fragment that is no step's reactant has seldom had such a start.", "Of 161 random states and tops on covered faces, a search twice as long from another seed found one lower by over 0.1 eV for 29 (18%), by 1.12 eV at most, and only a higher one for 25. It found one for 1 of the 2 that had none.", "In 14 random cases with no spin in the narrower cells, VASP's r²SCAN+rVV10 gave the saddles' heights over their two ends within 0.008 eV of this program's on average (1.0% of their mean size), and 0.04 eV at worst."], "outcome": "The top is a saddle that was converged on DFT's forces, with a negative curvature along its mode. DFT relaxations from its two sides gave the structures before and after it. Those could stop at 0.05 eV/Å, so either may be a shelf and no true minimum.", "top_above_the_reactants_eV": {"covered": {"rev-vdW-DF2": 0.65, "r²SCAN+rVV10": 0.69, "optB88-vdW": 0.68, "RPBE": 0.75, "range": "0.10 eV, 14% of their mean size (0.04 eV without RPBE)"}, "clean": {"rev-vdW-DF2": 0.81, "r²SCAN+rVV10": 0.87, "optB88-vdW": 0.84, "RPBE": 0.89}}, "top_above_the_free_molecule_eV": {"covered": {"rev-vdW-DF2": 0.12, "r²SCAN+rVV10": 0.03, "optB88-vdW": 0.14, "RPBE": 0.7, "range": "0.67 eV, 271% of their mean size (0.11 eV without RPBE)", "signs": "too near zero to tell"}, "clean": {"rev-vdW-DF2": 0.2, "r²SCAN+rVV10": 0.12, "optB88-vdW": 0.23, "RPBE": 0.72}}, "top_above_the_products_eV": {"covered": {"rev-vdW-DF2": 1.32, "r²SCAN+rVV10": 1.44, "optB88-vdW": 1.3, "RPBE": 1.18, "range": "0.26 eV, 20% of their mean size (0.14 eV without RPBE)"}, "clean": {"rev-vdW-DF2": 1.34, "r²SCAN+rVV10": 1.49, "optB88-vdW": 1.33, "RPBE": 1.17}}, "reaction_energy_eV": {"covered": {"rev-vdW-DF2": -0.66, "r²SCAN+rVV10": -0.75, "optB88-vdW": -0.62, "RPBE": -0.43, "range": "0.32 eV, 52% of their mean size (0.13 eV without RPBE)", "signs": "agree"}, "clean": {"rev-vdW-DF2": -0.53, "r²SCAN+rVV10": -0.62, "optB88-vdW": -0.49, "RPBE": -0.28}}, "rise_of_the_top_from_the_clean_face_eV": {"rev-vdW-DF2": -0.07, "r²SCAN+rVV10": -0.09, "optB88-vdW": -0.09, "RPBE": -0.01, "range": "0.08 eV, of values near zero (0.02 eV without RPBE)", "signs": "too near zero to tell"}, "rates": {"about": "By transition-state theory, at kT/h over the highest in free energy of the top and the two sides, with no tunnelling, diffusion or count of equivalent paths. Where two fragments meet, a constant is per site, and is to be multiplied by both coverages. The adsorbate's atoms vibrate harmonically on a rigid slab, with imaginary modes and those under 50 cm⁻¹ raised to that, which understates the entropy of what is loosely bound. They leave out the layer's own vibrations and the entropy of its arrangements.", "°C": [200, 300, 400], "forward": {"rev-vdW-DF2_zero_point_change_to_the_top_eV": -0.2, "rev-vdW-DF2_prefactor_over_the_top_at_300_°C_per_s": "2.6e+12", "log10_rate_constant_per_s": {"rev-vdW-DF2": [7.5, 8.4, 9.0], "r²SCAN+rVV10": [7.2, 8.1, 8.8], "optB88-vdW": [7.2, 8.1, 8.8], "RPBE": [6.5, 7.6, 8.3], "range": [1.0, 0.8, 0.7], "range_without_RPBE": [0.3, 0.3, 0.2]}}, "backward": {"rev-vdW-DF2_zero_point_change_to_the_top_eV": -0.08, "rev-vdW-DF2_prefactor_over_the_top_at_300_°C_per_s": "1.7e+13", "log10_rate_constant_per_s": {"rev-vdW-DF2": [-0.1, 2.3, 4.0], "r²SCAN+rVV10": [-1.3, 1.3, 3.1], "optB88-vdW": [0.1, 2.5, 4.1], "RPBE": [1.4, 3.6, 5.1], "range": [2.7, 2.3, 2.0], "range_without_RPBE": [1.4, 1.2, 1.0]}}, "from_the_gas": {"about": "Of an ideal gas that is trapped at every collision, and then either leaves or takes this step, on 15 sites a nm². It assumes a free way to where the path begins, which may be a ready hole in the layer, so the real chance may be orders of magnitude lower.", "collisions_per_site_and_s_at_10_Pa": [19000.0, 17000.0, 16000.0], "log10_chance_per_collision_if_the_way_in_is_free": {"rev-vdW-DF2": [-2.7, -2.6, -2.5], "r²SCAN+rVV10": [-1.7, -1.8, -1.9], "optB88-vdW": [-2.9, -2.8, -2.7], "RPBE": [-8.9, -7.7, -6.9], "range": [7.2, 5.9, 5.0], "range_without_RPBE": [1.2, 1.0, 0.8]}}}, "in_rev-vdW-DF2": {"apart": {"H2O*": "O to 1 Ru", "H*": "H to 3 Ru", "OH*": "O to 2 Ru"}, "along_the_path": {"before": {"eV_against_the_top_on_the_structures_mesh": -0.64, "parting_O1–H2_Å": 0.99, "bonded": "O to 1 Ru"}, "top": {"eV_against_the_top_on_the_structures_mesh": 0.0, "parting_O1–H2_Å": 1.42, "bonded": "O to 1 Ru; H to 1 Ru"}, "after": {"eV_against_the_top_on_the_structures_mesh": -0.9, "parting_O1–H2_Å": 3.25, "bonded": "O to 1 Ru; H to 3 Ru"}}, "at_the_top": {"bonds_to_the_slab_Å": {"O1–Ru(s)": [2.16], "H2–Ru(s)": [1.98]}, "own_bonds_Å": {"O1–H3": 0.98}, "bader_charge_e": -0.4, "bader_charges_e": {"O1": -1.02, "H2": 0.1, "H3": 0.52}, "work_function_eV": {"the_layer_alone": 3.84, "with_it": 3.88}, "wavenumbers_cm-1": "1160i 139 151 354 383 646 747 871 3588", "to_the_nearest_spectators_Å": ["O1–H(l) 2.38", "H3–H(l) 2.43", "H3–H(l) 3.75"], "structure_Å": "O1 0.00 0.00 2.01; H2 -1.00 0.60 1.19; H3 -0.49 -0.79 2.33; Ru(s) 0.38 -0.29 -0.09; Ru(s) -1.00 2.10 -0.10; H(l) 2.14 0.98 2.39; H(l) 1.25 -2.49 2.44; H(l) -3.26 -3.29 2.62"}}, "notes": ["Some of the clean face's values are from a cell of another width."], "doubts": ["The barrier to getting through the layer from the gas has no estimate here, and may be what limits this step."], "run_times": ["a search for a fragment's layers with the learned potential PET-MAD (217 atoms): 6,153 s on 16 vCPUs (AMD EPYC).", "anneals by molecular dynamics, and relaxations with a learned potential, and not DFT (139 atoms): 61 s on one shared H100.", "relaxations with a learned potential, and not DFT (139 atoms): 2 s on one shared H100.", "rev-vdW-DF2 relaxation of a slab in our DFT code, 4 runs (139 atoms): 289 to 749 s each on 16 vCPUs (AMD EPYC).", "rev-vdW-DF2 single point on a slab in our DFT code, with a search for lower electronic states, 4 runs (139 to 142 atoms): 71 to 1,580 s each on 16 vCPUs (AMD EPYC, Intel Xeon).", "a search for a fragment's poses with the learned potential PET-MAD (103 atoms): 114 s on 16 vCPUs (AMD EPYC).", "a search for a step's saddles with the learned potential PET-MAD, 2 runs (103 to 142 atoms): 1,314 to 2,643 s each on 16 vCPUs (AMD EPYC).", "a search for a fragment's poses among spectators with the learned potential PET-MAD (142 atoms): 430 s on 16 vCPUs (Intel Xeon).", "rev-vdW-DF2 search for a saddle and its ends in our DFT code, with the learned potential PET-MAD choosing the steps (142 atoms): 2,339 s on 16 vCPUs (Intel Xeon).", "r²SCAN+rVV10 single point on a slab in our DFT code, with a search for lower electronic states, 2 runs (139 to 142 atoms): 377 to 437 s each on 16 vCPUs (AMD EPYC, Intel Xeon).", "optB88-vdW single point on a slab in our DFT code, with a search for lower electronic states, 2 runs (139 to 142 atoms): 137 to 160 s each on 16 vCPUs (Intel Xeon).", "RPBE single point on a slab in our DFT code, with a search for lower electronic states, 2 runs (139 to 142 atoms): 64 to 349 s each on 16 vCPUs (AMD EPYC, Intel Xeon).", "rev-vdW-DF2 force constants of an adsorbate by finite differences in our DFT code (142 atoms): 564 s on 16 vCPUs (AMD EPYC)."]}